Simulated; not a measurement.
{"formula": "YSiBO5", "space_group": "P3_1", "property": "Pockels effect", "method": {"name": "r²SCAN perturbation theory for χ⁽²⁾, the Raman tensors, the Born charges and the vibrations at Γ, in a clamped cell at 0 K and at low optical frequency", "program": "The DFT code, with our own scripts for combining those by Veithen, Gonze and Ghosez's formula", "known_error": "In our tests on ten bulk crystals with gaps over 1.5 eV in r²SCAN, a main entry was typically 16% from the measured one and 0.6 to 1.3 times it, but three or four times off against films of AlN and GaN, and other entries were rougher."}, "notes": ["r is in Voigt's notation, with x along a and z along c. Symmetry gives the entries that aren't listed, and all change sign in the inverted crystal.", "Each largest value is over all polarisations of the light and directions of the field. The field's sense, which isn't given, is the one that makes r positive, and its parts' signs follow that.", "A field E changes the refractive index n by −n³rE/2.", "The remaining notes are on the crystal's structure and ground state.", "The gap in r²SCAN is typically 20 to 30% too narrow, by our tests."], "caution": "The crystal's structure or ground state is in some doubt; see the notes after the results.", "values": {"largest_r_pm_per_V": 0.76, "largest_n3r_pm_per_V": 4.36, "largest_n3r_over_the_permittivity_along_the_field_pm_per_V": 0.45, "of_the_largest_r": {"light_polarised": "at θ = 62° from z and φ = −55° from x", "field": "at θ = 81° from z and φ = 155° from x", "electrons_part_pm_per_V": 0.36, "ions_part_pm_per_V": 0.4, "clamped_permittivity_along_the_field": 9.76, "vibrations_that_give_most": [{"frequency_cm-1": 226, "part_pm_per_V": 0.16, "kinetic_energy": "62% on O and 32% on Y"}, {"frequency_cm-1": 108, "part_pm_per_V": 0.1, "kinetic_energy": "60% on Y and 35% on O"}, {"frequency_cm-1": 125, "part_pm_per_V": 0.08, "kinetic_energy": "59% on Y and 36% on O"}]}, "r_pm_per_V": {"r22": 0.39, "r11": -0.38, "r51": 0.34, "r41": -0.2, "r33": -0.17, "r13": -0.1}, "electrons_parts_pm_per_V": {"r22": 0.16, "r11": -0.32, "r51": 0.15, "r41": 0.0, "r33": -0.31, "r13": 0.16}, "ions_parts_pm_per_V": {"r22": 0.24, "r11": -0.06, "r51": 0.19, "r41": -0.2, "r33": 0.15, "r13": -0.25}, "refractive_indices_for_light_polarised": {"across c": 1.784, "along c": 1.802}}, "structure": {"cell": {"a": 6.661, "c": 6.535}, "sites": [["Y", "3a", 0.0011, 0.4217, 0], ["Si", "3a", 0.001, 0.4265, 0.4972], ["B", "3a", 0.1183, 0.1005, 0.3655], ["O", "3a", 0.0749, 0.0149, 0.5719], ["O", "3a", 0.1424, 0.3376, 0.3482], ["O", "3a", 0.1501, 0.613, 0.67], ["O", "3a", 0.359, 0.1615, 0.3066], ["O", "3a", 0.5189, 0.3803, 0.6622]], "relaxed_in": "r²SCAN", "starting_structure": "a guess, made by putting other elements into another crystal's structure, and relaxing or resizing it with learned potentials"}, "ground_state": {"method": "r²SCAN", "program": "dft", "energy_above_hull_meV_per_atom": 18, "magnetic_order": "none"}, "notes_on_the_results": {"notes": ["The electrons' response keeps r²SCAN's own gap, which is about 6.0 eV on its k-mesh, though a mesh can miss the band edges. The cell is clamped, as above its acoustic resonances, so the part that a piezoelectric strain adds is left out.", "The product n³r is largest for about the same light and field as r.", "The ratio of n³r to the clamped permittivity along the field is largest for about the same light and field as r.", "The remaining notes are on the crystal's structure and ground state.", "Learned potentials relaxed some other structures of this formula and put them higher, and DFT didn't calculate them, so one may still be lower."]}, "run_times": {"this_property": ["r²SCAN DFPT Raman tensors and χ⁽²⁾ with their ground state (24 atoms, 3×3×3 k-mesh, further k-points of its own for the field's response): 21 s on 16 vCPUs (AMD EPYC).", "r²SCAN DFPT Γ-point phonons, permittivity and Born charges with their ground state (24 atoms, 4×4×4 k-mesh, further k-points of its own for the field's response): 42 s on 16 vCPUs (AMD EPYC).", "Together these used 17 vCPU-minutes."]}}